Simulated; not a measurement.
{"material": "amorphous SiO₂/largely crystalline HfO₂ with an oxide layer of 75% Lu and 25% Ba", "family": "dipole layers between amorphous silica and largely crystalline hafnia", "design": {"dopant": "Lu", "codopant": "Ba", "share": 25}, "added_cations_1e14_per_cm2": {"Ba": 1.81, "Lu": 5.44}, "method": "Learned potentials made this structure. NEP89 quenched the two films, and PET-MAD relaxed them, and then, with every mass set to 25 u, melted the middle of the stack at 5000 K, held it at 3200 K for 4.5 ps, cooled it to 1400 K in 9 ps and then to 100 K, and relaxed it. r²SCAN at 500 eV (PAW, Γ point, dipole correction) then relaxed it for up to 12 steps, towards 0.12 eV/Å. Atoms tagged 0 stayed where the potentials put them, and those tagged 2 moved as one body. The undoped stacks' and crystalline oxides' values were calculated beforehand in the DFT code, with the same PAW files. A threshold shift is the vacuum step of a blank, which is the same stack with a layer of HfO₂, less this stack's.", "check_against_measurements": "This method missed its check: for six elements, differences between mean shifts were 0.32 V off, where 0.25 was allowed and predicting no change gives 0.44. That supports a large change's direction, and not its size. The other quantities are unchecked. No measured shift was compared for Ba. No measured shift was compared for Lu.", "limits": "There is no silicon channel, gate metal or fixed charge, and the layer was put at the interface by hand. The potentials have no explicit long-range electrostatics. PET-MAD's energies favour large dipoles more than r²SCAN's do, so it probably exaggerates differences between layers. The slab's free faces can set its gap. The melt's height is fixed by an assumed volume for each oxide, which the added thickness mostly repeats.", "note": "This is one small glass. Its step scatters from glass to glass by 0.6 to 1.2 V, depending on the layer, so only the mean of many is a prediction. A state's shares are as the DFT code divides it among the atoms, and another division would give other shares.", "zero_of_the_shifts": "The blank only adds HfO₂ to HfO₂, which should shift nothing, yet its vacuum step lies 0.26 ± 0.05 V from that of the stack with no layer, for an unknown cause. So the zero of these shifts is unsure by about that much, and those from the blank were mostly more negative than the measured ones.", "threshold_shift_of_all_cells_V": {"mean": -0.548, "standard_error": 0.073, "cells": 128, "mean_from_the_stack_with_no_layer": -0.284}, "r2SCAN": {"vacuum_step_hafnia_less_silica_eV": -2.552, "slab_gap_eV": 3.122, "highest_filled_state_shares": {"O": 0.88, "Si": 0.04, "Hf": 0.0, "Ba": 0.0, "Lu": 0.08}, "lowest_empty_state_shares": {"O": 0.41, "Si": 0.0, "Hf": 0.58, "Ba": 0.0, "Lu": 0.01}, "threshold_shift_V": 1.602, "largest_force_left_eV_per_angstrom": 0.099, "dopants": {"Ba": {"effective_coordination_number": 4.71, "oxygen_bond_angstrom": 2.654, "share_of_its_oxygens_on_Si": 0.8, "share_of_its_oxygens_on_Hf": 0.4}, "Lu": {"effective_coordination_number": 5.07, "oxygen_bond_angstrom": 2.193, "share_of_its_oxygens_on_Si": 0.39, "share_of_its_oxygens_on_Hf": 0.73}}, "Si_O_Si_bridges": 39, "oxygens_on_one_Si": 18, "O_O_bonds": 0}, "structure_from_the_learned_potentials": {"cell_angstrom": [10.5, 10.5, 29.0], "elements": "O O O O Si O O Si O O O Si O O Si O O Si O O O O O O O O O O Si O Si O Si O O Si O Si O O O O Si O Si O O Si O O Si Si Si O O Si O O O O O Si Si O Si Si O Si Si Si O O O O O O O O O O Hf Hf Hf Hf Hf O Hf O O Hf Hf O O O O O O O O Hf O O O Hf Hf O Hf O O Hf Hf O Hf O O Hf O O O O O O Hf O O Hf Hf Hf O O Hf Hf Hf O Hf O O O O O O O O O Ba O O O O Lu Ba Lu O Lu O O O O Lu Lu O O Lu", "tags": "0100001010110000100011001011011001110111011010101010100011111110001101102121212122212111221212222211221212211112222121111221121121112222111112211111111111111111111", "positions_angstrom": [[1.927, 1.31, 7.701], [0.087, 3.898, 13.818], [3.949, 4.829, 5.93], [0.362, 1.265, 5.58], [1.901, 1.433, 6.068], [4.692, 8.739, 5.446], [9.671, 5.564, 15.824], [2.369, 4.428, 6.06], [3.613, 7.941, 17.648], [0.579, 6.617, 7.504], [3.938, 7.037, 12.252], [7.545, 3.2, 10.124], [9.398, 4.539, 7.281], [5.057, 4.369, 8.131], [8.849, 8.543, 6.126], [2.846, 0.21, 5.554], [9.596, 9.391, 15.982], [0.757, 1.27, 8.818], [10.086, 7.746, 5.405], [2.122, 8.178, 5.925], [0.168, 1.35, 12.035], [0.106, 5.938, 11.96], [7.41, 8.107, 5.493], [7.438, 3.297, 8.506], [6.232, 4.143, 10.539], [5.612, 6.641, 6.74], [4.492, 8.075, 9.76], [1.323, 9.567, 12.552], [5.364, 5.053, 6.7], [2.004, 7.187, 10.456], [4.774, 4.162, 15.37], [6.166, 9.104, 7.564], [8.04, 3.655, 7.029], [4.343, 4.975, 14.003], [0.251, 5.306, 9.62], [8.522, 8.162, 9.304], [9.86, 1.13, 8.013], [1.308, 0.322, 11.484], [6.448, 10.266, 11.999], [0.723, 2.651, 9.595], [2.357, 2.89, 5.507], [7.46, 7.06, 9.709], [0.165, 2.737, 14.961], [6.804, 4.389, 6.219], [3.598, 6.398, 13.727], [1.598, 4.3, 7.516], [6.807, 0.79, 14.276], [5.981, 8.136, 6.256], [8.031, 9.628, 9.931], [1.528, 5.65, 5.305], [5.592, 0.622, 13.167], [9.491, 1.085, 6.426], [4.813, 4.198, 9.707], [8.904, 10.156, 5.974], [3.611, 9.394, 7.752], [0.962, 7.053, 5.987], [3.449, 3.633, 16.167], [0.96, 0.028, 9.889], [9.922, 7.825, 10.158], [2.836, 0.892, 11.46], [4.029, 5.519, 10.19], [6.838, 0.114, 10.441], [3.549, 2.343, 11.618], [8.875, 8.168, 7.7], [4.966, 9.235, 8.643], [0.256, 5.11, 8.019], [4.075, 2.84, 10.126], [0.47, 6.659, 10.537], [3.306, 9.262, 6.153], [3.608, 7.004, 10.612], [5.492, 10.465, 9.546], [8.444, 2.309, 6.206], [2.553, 6.805, 23.632], [7.948, 0.701, 17.522], [2.549, 1.556, 23.635], [2.513, 2.737, 18.957], [6.051, 9.246, 23.691], [5.684, 5.326, 16.179], [4.298, 1.596, 21.681], [6.734, 8.155, 15.823], [9.552, 5.434, 22.161], [4.301, 2.849, 23.265], [0.802, 8.098, 23.263], [7.392, 1.826, 15.899], [7.8, 8.098, 23.263], [2.517, 0.374, 20.046], [0.89, 6.965, 19.593], [9.583, 0.466, 19.902], [7.8, 1.598, 21.68], [0.802, 2.848, 23.264], [0.782, 1.767, 19.597], [2.552, 9.246, 23.695], [0.684, 5.666, 18.052], [0.803, 4.32, 21.875], [0.797, 1.597, 21.679], [2.552, 3.997, 23.693], [9.55, 6.802, 23.633], [7.798, 6.848, 21.678], [4.147, 7.499, 14.8], [2.488, 9.524, 18.221], [6.05, 6.805, 23.633], [9.552, 3.994, 23.686], [2.638, 8.193, 19.892], [2.554, 0.184, 22.166], [0.104, 5.929, 14.004], [6.051, 1.556, 23.635], [6.051, 5.434, 22.162], [0.91, 0.692, 17.882], [9.542, 6.116, 20.068], [7.744, 7.042, 19.545], [4.188, 6.964, 19.542], [7.801, 9.571, 21.875], [6.051, 0.185, 22.165], [9.552, 9.242, 23.686], [6.052, 3.996, 23.69], [6.211, 4.615, 18.18], [4.299, 6.846, 21.676], [3.902, 0.564, 17.836], [5.928, 7.613, 18.611], [9.876, 3.109, 19.115], [6.184, 5.563, 20.033], [4.301, 4.319, 21.876], [4.301, 8.097, 23.263], [5.806, 2.949, 15.358], [4.402, 10.296, 13.832], [7.802, 2.849, 23.264], [9.636, 9.972, 17.826], [5.214, 7.329, 16.556], [4.301, 9.569, 21.876], [2.5, 5.641, 19.98], [9.589, 4.459, 17.543], [4.327, 1.474, 19.528], [9.553, 0.184, 22.163], [0.805, 9.57, 21.876], [2.552, 5.434, 22.163], [7.801, 4.321, 21.874], [6.006, 0.458, 20.043], [7.943, 5.791, 17.947], [2.345, 9.857, 16.135], [8.564, 8.387, 18.389], [4.319, 5.446, 18.178], [9.552, 1.552, 23.636], [0.8, 6.845, 21.679], [2.004, 6.537, 14.058], [9.254, 10.114, 13.423], [9.144, 2.142, 15.105], [0.643, 8.601, 18.406], [7.354, 1.631, 10.472], [5.724, 2.896, 19.041], [2.451, 4.519, 17.915], [7.489, 6.102, 11.861], [2.406, 1.524, 16.431], [9.212, 7.33, 13.961], [8.647, 7.512, 16.092], [8.712, 3.839, 10.999], [2.495, 3.423, 12.131], [7.738, 3.35, 17.39], [0.58, 3.33, 16.49], [0.393, 3.425, 11.456], [2.722, 9.258, 14.181], [1.219, 1.563, 14.716], [4.933, 1.983, 12.507], [7.726, 1.734, 19.415]]}, "structure_after_r2SCAN": {"cell_angstrom": [10.5, 10.5, 29.0], "elements": "O O O O Si O O Si O O O Si O O Si O O Si O O O O O O O O O O Si O Si O Si O O Si O Si O O O O Si O Si O O Si O O Si Si Si O O Si O O O O O Si Si O Si Si O Si Si Si O O O O O O O O O O Hf Hf Hf Hf Hf O Hf O O Hf Hf O O O O O O O O Hf O O O Hf Hf O Hf O O Hf Hf O Hf O O Hf O O O O O O Hf O O Hf Hf Hf O O Hf Hf Hf O Hf O O O O O O O O O Ba O O O O Lu Ba Lu O Lu O O O O Lu Lu O O Lu", "tags": "0100001010110000100011001011011001110111011010101010100011111110001101102121212122212111221212222211221212211112222121111221121121112222111112211111111111111111111", "positions_angstrom": [[1.927, 1.31, 7.701], [0.016, 4.242, 13.683], [3.949, 4.829, 5.93], [0.362, 1.265, 5.58], [1.901, 1.433, 6.068], [4.692, 8.739, 5.446], [9.597, 5.921, 15.66], [2.369, 4.428, 6.06], [3.623, 8.437, 17.487], [0.579, 6.617, 7.504], [3.844, 7.277, 12.14], [7.518, 3.227, 10.117], [9.398, 4.539, 7.281], [5.057, 4.369, 8.131], [8.849, 8.543, 6.126], [2.846, 0.21, 5.554], [9.589, 9.771, 15.786], [0.757, 1.27, 8.818], [10.086, 7.746, 5.405], [2.122, 8.178, 5.925], [0.14, 1.499, 11.981], [0.093, 6.148, 11.865], [7.41, 8.107, 5.493], [7.438, 3.297, 8.506], [6.194, 4.145, 10.53], [5.612, 6.641, 6.74], [4.544, 8.066, 9.715], [1.215, 9.69, 12.538], [5.364, 5.053, 6.7], [2.0, 7.253, 10.274], [4.827, 4.552, 15.208], [6.166, 9.104, 7.564], [8.04, 3.655, 7.029], [4.331, 5.296, 13.84], [0.225, 5.352, 9.613], [8.492, 8.21, 9.288], [9.86, 1.13, 8.013], [1.268, 0.439, 11.482], [6.345, 10.37, 12.002], [0.707, 2.677, 9.564], [2.357, 2.89, 5.507], [7.478, 7.078, 9.719], [0.166, 3.11, 14.835], [6.804, 4.389, 6.219], [3.532, 6.694, 13.616], [1.598, 4.3, 7.516], [6.821, 1.108, 14.178], [5.981, 8.136, 6.256], [7.963, 9.652, 9.963], [1.528, 5.65, 5.305], [5.569, 0.83, 13.139], [9.491, 1.085, 6.426], [4.782, 4.223, 9.695], [8.904, 10.156, 5.974], [3.611, 9.394, 7.752], [0.962, 7.053, 5.987], [3.533, 4.041, 16.053], [0.976, 0.066, 9.908], [9.939, 7.958, 10.061], [2.808, 0.98, 11.547], [4.029, 5.553, 10.218], [6.772, 0.161, 10.434], [3.502, 2.456, 11.593], [8.875, 8.168, 7.7], [4.966, 9.235, 8.643], [0.256, 5.11, 8.019], [4.005, 2.876, 10.079], [0.459, 6.78, 10.416], [3.306, 9.262, 6.153], [3.584, 7.057, 10.523], [5.443, 10.502, 9.529], [8.444, 2.309, 6.206], [2.547, 7.352, 23.43], [7.939, 1.118, 17.365], [2.543, 2.103, 23.432], [2.508, 3.22, 18.754], [6.045, 9.793, 23.488], [5.73, 5.747, 15.97], [4.292, 2.143, 21.478], [6.708, 8.547, 15.612], [9.546, 5.981, 21.958], [4.295, 3.396, 23.062], [0.796, 8.645, 23.06], [7.411, 2.204, 15.733], [7.794, 8.646, 23.06], [2.508, 0.883, 19.858], [0.882, 7.443, 19.385], [9.584, 0.957, 19.723], [7.794, 2.145, 21.477], [0.795, 3.395, 23.061], [0.769, 2.24, 19.394], [2.546, 9.793, 23.492], [0.676, 6.136, 17.85], [0.797, 4.867, 21.672], [0.791, 2.144, 21.476], [2.546, 4.544, 23.49], [9.544, 7.35, 23.43], [7.792, 7.395, 21.475], [4.077, 7.809, 14.674], [2.479, 10.004, 18.055], [6.043, 7.352, 23.43], [9.545, 4.541, 23.483], [2.628, 8.687, 19.721], [2.548, 0.731, 21.963], [0.048, 6.268, 13.855], [6.045, 2.103, 23.432], [6.045, 5.982, 21.959], [0.892, 1.166, 17.69], [9.54, 6.595, 19.871], [7.731, 7.533, 19.345], [4.181, 7.474, 19.337], [7.795, 10.118, 21.672], [6.045, 0.732, 21.962], [9.546, 9.79, 23.483], [6.046, 4.543, 23.487], [6.21, 5.089, 17.984], [4.293, 7.393, 21.473], [3.928, 1.019, 17.663], [5.944, 8.099, 18.42], [9.86, 3.584, 18.978], [6.162, 6.054, 19.835], [4.295, 4.866, 21.673], [4.295, 8.644, 23.06], [5.881, 3.368, 15.146], [4.413, 10.577, 13.935], [7.796, 3.396, 23.061], [9.641, 10.42, 17.596], [5.191, 7.756, 16.382], [4.295, 10.116, 21.673], [2.515, 6.138, 19.766], [9.581, 4.901, 17.392], [4.321, 1.974, 19.329], [9.547, 0.731, 21.96], [0.799, 10.118, 21.674], [2.546, 5.981, 21.96], [7.795, 4.868, 21.671], [6.004, 0.979, 19.858], [7.941, 6.25, 17.77], [2.293, 10.284, 16.014], [8.575, 8.851, 18.205], [4.335, 5.984, 17.922], [9.545, 2.099, 23.433], [0.794, 7.392, 21.476], [1.957, 6.8, 14.001], [9.095, 10.338, 13.188], [9.17, 2.474, 14.997], [0.636, 9.073, 18.23], [7.34, 1.66, 10.487], [5.68, 3.395, 18.838], [2.466, 5.002, 17.721], [7.407, 6.098, 11.855], [2.444, 1.974, 16.26], [9.136, 7.648, 13.788], [8.614, 7.898, 15.914], [8.671, 3.892, 10.995], [2.464, 3.559, 12.08], [7.74, 3.77, 17.26], [0.581, 3.757, 16.342], [0.374, 3.573, 11.38], [2.672, 9.571, 14.114], [1.274, 2.002, 14.562], [4.906, 2.167, 12.46], [7.739, 2.23, 19.202]]}, "run_times": ["melt and quench of 2 cells with the learned potential PET-MAD, 64 runs (163 atoms): 1,997 to 6,034 s each on 4 vCPUs (AMD EPYC, Intel Xeon).", "r²SCAN relaxation, 128 runs (163 atoms): 150 to 2,032 s each on 16 vCPUs (AMD EPYC, Intel Xeon).", "HSE06 single point, 4 runs (163 atoms): 460 to 1,134 s each on 16 vCPUs (AMD EPYC, Intel Xeon)."]}